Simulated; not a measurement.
{"reaction": "AsH2(tBu) + NH3 → AsH(tBu)(NH2) + H2", "what": "Exchange of H in (tert-butyl)arsine with NH3, in the gas", "ligands": {"tBu": "tert-butyl", "NH2": "amido"}, "about": "Each species is calculated as one uncharged molecule in vacuum, in its lowest form found, whatever its form in a real solid, liquid or vapour. Molecules are chosen to fill series, and some have never been made.", "series": ["Exchange of H in AsH2(tBu) with a co-reactant, in the gas"], "method": {"program": "The DFT code, in Gaussian basis sets, with all electrons and scalar relativity (X2C).", "structures": "Shapes, conformers and spins were searched with the learned potential OrbMol-v2. The lowest few of each spin were then relaxed in PBE0-D3(BJ), which also gave the harmonic vibrations. That used x2c-TZVPPall on C and H, and the energies' basis on other atoms.", "energies": "Single points on those structures, each with a search for lower electronic states, in x2c-TZVPPall (quadruple zeta from K on) with added diffuse functions, and with no counterpoise correction. Open shells are unrestricted, and so is a singlet where that lowers it. Each species has the spin that is lowest in ωB97M-V, which is the main method. ωB97M(2) is a double hybrid.", "CCSD(T)": "On restricted Hartree–Fock orbitals, in x2c-TZVPPall, plus MP2's change on going to x2c-QZVPPall with added diffuse functions. Hf to Hg instead have cc-pwCVTZ-PP and cc-pwCVQZ-PP, with core potentials. The valence is correlated, with any shells just under it, and the rest is frozen. It isn't extrapolated to a complete basis.", "thermal_terms": "An ideal gas at 1 bar, of rigid rotors with PBE0-D3(BJ)'s unscaled harmonic vibrations. The entropy of modes under about 100 cm⁻¹ is damped by Grimme's formula. Only one conformer counts, so entropies and free energies of floppy molecules are rough. All the methods share these terms, and the spin–orbit shift.", "charges_and_bond_orders": "Intrinsic charges and spin populations come from the DFT code's own form of intrinsic atomic orbitals, and bond orders are Wiberg–Mayer indices in similar orbitals.", "spin_orbit_coupling": "Only degenerate radicals' first-order lowering is counted, from their PBE0 orbitals, or for a free atom from the DFT code's built-in PBE atom."}, "check_against_measurements": "This reaction counts as unchecked, as the check had too few cases like it. On 30 measured exchange enthalpies (nearly all the mean, per ligand, of replacing all of a centre's halides, methyls or hydrides with HF or water), ωB97M-V is off by a mean of 5 kJ/mol (11%), and passes the marks that were set beforehand.", "check_of_the_search": "Of 139 random reactions that were searched again, with 2.5 times the effort and other random starts, 0 of 263 species and 2 of 32 saddles came out over 4 kJ/mol lower. The largest fall in a barrier was 41 kJ/mol (13%). The reaction enthalpies moved by a mean of 0.1 kJ/mol (0.04%). That leaves out 1 whose repeat hadn't ended.", "products_less_reactants": {"enthalpy_at_298_K_kJ_per_mol": {"ωB97M-V": 37.5, "PBE0-D3(BJ)": 41.0, "r²SCAN-D4": 36.6, "ωB97M(2)": 36.8, "CCSD(T)": 38.3}, "agreement": "The 5 values agree on its sign. They span 4 kJ/mol, or 12% of ωB97M-V's.", "its_parts_kJ_per_mol": {"ωB97M-V electronic energy": 49.9, "spin–orbit shift": 0.0, "PBE0-D3(BJ) zero-point energy": -14.9, "heating to 298 K": 2.6}, "PBE0-D3(BJ)_entropy_at_298_K_J_per_mol_K": -29, "ωB97M-V_Gibbs_energy_at_1_bar_kJ_per_mol": {"298 K": 46, "500 K": 52, "700 K": 56}, "D3(BJ)_dispersion's_part_of_PBE0's_value_kJ_per_mol": -5.1}, "barrier": {"path": "One step, in the reactant's spin, in which one molecule of the co-reactant binds to the centre, and passes a hydrogen to the leaving ligand's donor atom. No other mechanism was searched, and one may be faster. Any complex of the two reactants isn't calculated here. Where a Lewis acid meets a base such as NH3 or H2O, the barrier from their complex can be higher by 100 kJ/mol or more.", "search": "It's the lowest found in 24 tries with the learned potential OrbMol-v2, refined in PBE0-D3(BJ). Only the potential's own saddle, which lies close by, was followed downhill to both sides.", "check_against_measurements": "This kind of step is unchecked, as the check had no such case. A check on 9 measured activation energies (of β-hydride elimination from alkyls of B, Al and Ga, and of the decay of SiH4, Si2H6 and GeH4) missed its marks, as only 5 gave a saddle in PBE0. With ωB97M-V added for such saddles, 9 of the same cases give one, and ωB97M-V is off by a mean of 10 kJ/mol (6.3%), and most on Si2H6, whose saddle lies under its products. Its changes between like molecules are 83% off, and too few are clear for a verdict.", "from_the_separate_reactants_to_the_saddle_without_tunnelling": {"enthalpy_at_298_K_kJ_per_mol": {"ωB97M-V": 229.2, "PBE0-D3(BJ)": 212.6, "r²SCAN-D4": 212.5, "ωB97M(2)": 234.6, "CCSD(T)": 237.9}, "agreement": "The 5 values agree on its sign. They span 25 kJ/mol, or 11% of ωB97M-V's.", "its_parts_kJ_per_mol": {"ωB97M-V electronic energy": 240.7, "spin–orbit shift": 0.0, "PBE0-D3(BJ) zero-point energy": -6.2, "heating to 298 K": -5.3}, "PBE0-D3(BJ)_entropy_at_298_K_J_per_mol_K": -155, "ωB97M-V_Gibbs_energy_at_1_bar_kJ_per_mol": {"298 K": 275, "500 K": 307, "700 K": 339}, "D3(BJ)_dispersion's_part_of_PBE0's_value_kJ_per_mol": -11.8}, "saddle_in_PBE0-D3(BJ)": {"imaginary_wavenumber_cm⁻¹": 1029, "breaking": [{"bond": "N–H", "length_Å": 1.136, "order": 0.58}, {"bond": "As–H", "length_Å": 2.141, "order": 0.27}], "forming": [{"bond": "H–H", "length_Å": 1.257, "order": 0.28}, {"bond": "As–N", "length_Å": 2.005, "order": 0.68}], "moving_hydrogen's_intrinsic_charge_e": 0.26, "centre's_intrinsic_charge_e": 0.48, "atoms_Å": "As 0.000 0.000 0.000; H 0.293 1.652 -1.331; H 0.043 -0.501 1.494; C -2.464 0.955 -1.106; C -1.844 0.744 0.266; C -2.620 -0.323 1.028; C -1.820 2.046 1.045; H -1.889 1.676 -1.687; H -3.488 1.324 -0.994; H -2.509 0.022 -1.672; H -2.235 -0.458 2.040; H -3.673 -0.032 1.097; H -2.585 -1.291 0.520; H -1.271 2.820 0.503; H -2.844 2.408 1.190; H -1.380 1.918 2.038; N 1.208 1.447 0.684; H 1.011 1.915 -0.332; H 0.828 1.964 1.469; H 2.149 1.131 0.900"}}, "rates": {"method": "Transition-state theory for this one path, with no tunnelling or recrossing, for a free precursor molecule in 100 Pa of the co-reactant. It's capped where the step or its reverse would outrun the collisions of hard spheres 5 Å across. Where the two bind by over about 90 kJ/mol, most of the precursor can be held as their complex, and reacts more slowly than this. It's the forward rate alone, in the high-pressure limit, so a small molecule at a reactor's pressure can be far slower, and a surface far faster. The rates aren't checked against measurements, and an error of 10 kJ/mol changes one 8-fold at 300 °C. The methods share their entropies, whose error can be tenfold too, and isn't in the spread.", "200 °C": {"log10_of_the_rate_per_s": {"ωB97M-V": -23.5, "PBE0-D3(BJ)": -21.6, "r²SCAN-D4": -21.6, "ωB97M(2)": -24.1, "CCSD(T)": -24.4}, "spread_across_methods_in_powers_of_ten": 2.8, "in_ωB97M-V": {"set_by": "the saddle", "ΔH_kJ_per_mol": 230, "log10_of_the_prefactor_of_exp(−ΔH/RT)_per_s": 1.9}}, "300 °C": {"log10_of_the_rate_per_s": {"ωB97M-V": -19.0, "PBE0-D3(BJ)": -17.5, "r²SCAN-D4": -17.5, "ωB97M(2)": -19.5, "CCSD(T)": -19.8}, "spread_across_methods_in_powers_of_ten": 2.3, "in_ωB97M-V": {"set_by": "the saddle", "ΔH_kJ_per_mol": 230, "log10_of_the_prefactor_of_exp(−ΔH/RT)_per_s": 2.0}}, "400 °C": {"log10_of_the_rate_per_s": {"ωB97M-V": -15.8, "PBE0-D3(BJ)": -14.5, "r²SCAN-D4": -14.5, "ωB97M(2)": -16.2, "CCSD(T)": -16.5}, "spread_across_methods_in_powers_of_ten": 2.0, "in_ωB97M-V": {"set_by": "the saddle", "ΔH_kJ_per_mol": 231, "log10_of_the_prefactor_of_exp(−ΔH/RT)_per_s": 2.1}}}, "species": [{"species": "AsH2(tBu)", "name": "(tert-butyl)arsine", "formula": "C4H11As", "spin": "singlet", "starts_relaxed": {"by the learned potential": 24, "by DFT, until clearly higher": 1}, "in_PBE0-D3(BJ)": {"bonds_to_the_centre": [{"ligand": "H", "count": 2, "distances_Å": {"As–H": 1.522}, "bond_order": 0.98, "relaxed_force_constant_N_per_m": 277, "ligand's_intrinsic_charge_e": -0.03}, {"ligand": "tBu", "count": 1, "distances_Å": {"As–C": 1.999}, "bond_order": 0.93, "relaxed_force_constant_N_per_m": 210, "ligand's_intrinsic_charge_e": -0.1}], "angles_degrees": {"C–As–H": [96], "H–As–H": [92]}, "centre's_charge_e": {"intrinsic": 0.17, "Bader": 0.78}, "dipole_moment_D": 1.11, "highest_filled_level_eV": -7.02, "orbital_gap_eV": 6.68, "zero_point_energy_kJ_per_mol": 359.8, "entropy_at_298_K_J_per_mol_K": 355, "strongest_harmonic_infrared_bands_[cm⁻¹,km/mol]": [[2172, 100], [2185, 114], [3022, 61], [3030, 48], [3098, 67]], "atoms_Å": "As 0.000 0.000 0.000; H 0.376 1.442 -0.311; H -0.276 0.331 1.460; C -1.885 0.188 -2.120; C -1.900 0.164 -0.598; C -2.628 -1.076 -0.098; C -2.561 1.420 -0.056; H -1.357 1.064 -2.503; H -2.910 0.225 -2.503; H -1.408 -0.703 -2.534; H -2.644 -1.121 0.993; H -3.667 -1.064 -0.444; H -2.166 -1.994 -0.469; H -2.046 2.321 -0.394; H -3.599 1.477 -0.402; H -2.571 1.428 1.036"}}, {"species": "NH3", "name": "ammonia", "formula": "H3N", "smiles": "N", "spin": "singlet"}, {"species": "AsH(tBu)(NH2)", "name": "amino(tert-butyl)arsine", "formula": "C4H12AsN", "spin": "singlet", "starts_relaxed": {"by the learned potential": 32, "by DFT, until clearly higher": 2}, "in_PBE0-D3(BJ)": {"bonds_to_the_centre": [{"ligand": "H", "count": 1, "distances_Å": {"As–H": 1.533}, "bond_order": 0.94, "relaxed_force_constant_N_per_m": 256, "ligand's_intrinsic_charge_e": -0.07}, {"ligand": "tBu", "count": 1, "distances_Å": {"As–C": 1.992}, "bond_order": 0.89, "relaxed_force_constant_N_per_m": 214, "ligand's_intrinsic_charge_e": -0.13}, {"ligand": "NH2", "count": 1, "distances_Å": {"As–N": 1.858}, "bond_order": 0.94, "relaxed_force_constant_N_per_m": 269, "ligand's_intrinsic_charge_e": -0.29}], "angles_degrees": {"C–As–H": [94], "C–As–N": [98], "H–As–N": [99]}, "centre's_charge_e": {"intrinsic": 0.49, "Bader": 1.03}, "dipole_moment_D": 0.84, "highest_filled_level_eV": -6.71, "orbital_gap_eV": 6.34, "zero_point_energy_kJ_per_mol": 409.2, "entropy_at_298_K_J_per_mol_K": 388, "strongest_harmonic_infrared_bands_[cm⁻¹,km/mol]": [[567, 108], [2110, 156], [3022, 60], [3029, 50], [3095, 68]], "atoms_Å": "As 0.000 0.000 0.000; H 1.499 0.292 -0.126; C 0.632 -2.065 -1.819; C -0.138 -0.753 -1.839; C -1.615 -0.996 -2.111; C 0.441 0.196 -2.873; H 0.554 -2.562 -2.791; H 1.694 -1.906 -1.615; H 0.239 -2.752 -1.066; H -1.748 -1.420 -3.112; H -2.180 -0.063 -2.062; H -2.047 -1.696 -1.392; H -0.090 1.150 -2.876; H 0.343 -0.236 -3.876; H 1.501 0.387 -2.695; N -0.668 1.698 -0.349; H -0.003 2.334 -0.764; H -1.027 2.118 0.497"}}, {"species": "H2", "name": "hydrogen", "formula": "H2", "smiles": "[H][H]", "spin": "singlet"}], "run_times": ["search over shapes, conformers and spins, with the learned potential OrbMol-v2, 4 runs (2 to 18 atoms): 10 to 97 s each on 4 vCPUs (AMD EPYC).", "PBE0-D3(BJ) relaxations and vibrations, in the DFT code, 2 runs (16 to 18 atoms): 43 to 111 s each on 8 vCPUs (AMD EPYC).", "single points in four functionals, with PBE0's charges and bond orders, in the DFT code, 3 runs (16 to 20 atoms): 44 to 106 s each on 8 vCPUs (AMD EPYC).", "PBE0-D3(BJ) relaxations and vibrations, in the DFT code, 2 runs (2 to 4 atoms): 3 to 7 s each on 4 vCPUs (AMD EPYC).", "single points in four functionals, with PBE0's charges and bond orders, in the DFT code, 2 runs (2 to 4 atoms): 10 to 15 s each on 4 vCPUs (AMD EPYC).", "CCSD(T) in a triple-zeta basis, and MP2 in a quadruple-zeta one, in the DFT code, 3 runs (16 to 20 atoms): 55 to 326 s each on 16 vCPUs (AMD EPYC).", "CCSD(T) in a triple-zeta basis, and MP2 in a quadruple-zeta one, in the DFT code, 2 runs (2 to 4 atoms): 3 s each on 4 vCPUs (AMD EPYC).", "search for the saddle point, with the learned potential OrbMol-v2 (20 atoms): 325 s on 4 vCPUs (AMD EPYC).", "PBE0-D3(BJ) saddle search and vibrations, in the DFT code (20 atoms): 99 s on 8 vCPUs (AMD EPYC)."]}